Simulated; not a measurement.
{"property": "binding energies and charge levels of a defect pair", "host": "silicon", "formula": "Si", "space_group": "Fd-3m", "defect": "B on a site of Si next to an interstitial Si", "symbol": "B_Si–Si_i", "method": "The defects' values and the gaps are calculated by DFT, and not measured. The main ones are the hybrid HSE06's, with r²SCAN's beside them where those were obtained. The program is the DFT code, a plane-wave PAW code, at 420 eV, with one mean-value k-point in each supercell. In every functional the cell is held at r²SCAN's lattice, and the host's sites and the distances between them are r²SCAN's. At each charge r²SCAN relaxed many starts in the small cell (sites, bonds made or broken, spins and random moves), and the best of those in the main cell. HSE06 then relaxed the best few at the charges that might be stable, with further starts where a carrier might settle on one atom. In the main cell the lowest states' energies add r²SCAN's change from that k-point to a 2×2×2 mesh. Charged cells have Kumagai and Oba's correction (Phys. Rev. B 89, 195205), by our own code, with the static permittivity. Band edges are the perfect crystal's in the same functional, a hybrid's from a coarse mesh plus r²SCAN's change to a fine one, and they aren't shifted to the measured gap. As a check of the size, r²SCAN's lowest structures were relaxed again in the large cell. There is no spin–orbit coupling, dispersion term or vibrational energy. Each run's spin is collinear and fixed. Open shells with no net spin were tried only on dangling bonds in a covalent crystal, or where some moments had turned over by themselves. Holes on separate anions were mostly tried only with parallel spins, so their net spin is undecided.", "known_error": "Against 60 measured levels of pairs, most of them in Si and none a deep one in an oxide, this method's HSE06 missed by 0.09 eV on average and by at most 0.42, so close levels or spins may be in the wrong order, and 14 of the 60 came out metastable or at or beyond a band's edge. Against 18 measured binding energies HSE06 missed by 0.21 eV on average and by at most 0.74, nearly always binding too strongly. Other functionals' values weren't checked against measurements. Levels in wide-gap oxides and nitrides are probably less sure, since they move with the share of exact exchange. The large cell moved about 95% of r²SCAN's levels and bindings by 0.09 eV or less, though it tends to move a layered host's further. Searching 61 defects again, with three times the random moves, found a lower state in HSE06 for 5 of them, by 0.2 to 0.5 eV, and at 7 of 183 stable charges.", "definitions": "The two parts are nearest neighbours of their kinds of site, and an interstitial lies beside its partner or on an atom beside it. A binding energy is the separate parts' energy less the pair's, so it's positive where they attract. At a fixed charge the parts share it in the cheapest way that their counted states allow, which may leave a hole (h⁺) or an electron (e⁻) to the crystal. At a given Fermi level each has its own stable charge, and electrons come and go at that level. A neutral defect is the lowest of its neutral state and its charged ones with their carriers given to the crystal, at the band's edge or self-trapped. Each charge has the lowest sites, shape and spin that were found for it, so a level may join states on unlike sites. Levels are thermodynamic. Stable charges, structures and unlabelled values are HSE06's. A level at or just beyond an edge is of a localised state, and may lie inside the real gap, above all where HSE06's is too narrow. Another functional's values are for the same charges, from its own valence band, and may lie outside its own gap. They're left out where no such state was obtained in it, or its lowest isn't counted. A state isn't counted if a carrier has over 30% of its weight spread on the far half of the atoms, so shallow, hydrogen-like levels are missing, and such a donor or acceptor shows as charged across the gap. Nor is one in which the host breaks down at an extreme charge, by joining its anions with more holes than the parts bring or by further atoms leaving their sites, though most that have a milder charge's shape do count, as do most pairs with v_O at +2. Such states weren't searched in full. A state's energy is its cell's less the perfect cell's, with its electrons exchanged at the valence band's top and no reservoir for its atoms. Its nearest atoms are in Å from its middle. An atom's moment is the spin in its share of the cell, which can be a neighbour's dangling bond's. A small v is a vacancy.", "notes_with_values_in_HSE06_unless_they_name_another_method": [], "band_gap_eV": {"HSE06": 1.14, "r2SCAN": 0.77}, "binding_energies": {"at_fixed_charge": [{"reaction": "B_Si(-1) + Si_i(+2) → B_Si–Si_i(+1)", "binding_eV": {"HSE06": 1.13, "r2SCAN": 1.08, "r2SCAN_in_the_large_cell": 1.06}}, {"reaction": "B_Si(-1) + Si_i(0) → B_Si–Si_i(-1)", "binding_eV": {"HSE06": 0.65, "r2SCAN": 0.66, "r2SCAN_in_the_large_cell": 0.68}}], "by_fermi_level_in_HSE06": [{"fermi_level": "the valence band's top", "reaction": "B_Si(-1) + Si_i(+2) → B_Si–Si_i(+1)", "binding_eV": {"HSE06": 1.13}}, {"fermi_level": "mid-gap", "reaction": "B_Si(-1) + Si_i(+2) → B_Si–Si_i(+1)", "binding_eV": {"HSE06": 1.13}}, {"fermi_level": "the conduction band's bottom", "reaction": "B_Si(-1) + Si_i(-1) → B_Si–Si_i(-1) + e⁻", "binding_eV": {"HSE06": 0.61}}], "between_neutral_defects_in_HSE06": {"binding_eV": {"HSE06": 1.45}, "with_their_carriers_in_the_crystal": ["B_Si(-1)"]}}, "stable_charges_in_HSE06": [1, -1], "charge_transition_levels": [{"transition": "(+1/-1)", "above_valence_band_eV": {"HSE06": 0.89, "r2SCAN": 0.65, "r2SCAN_in_the_large_cell": 0.62}, "below_conduction_band_in_HSE06_eV": 0.25}], "levels_of_metastable_charges_between": [{"transition": "(+1/0)", "above_valence_band_eV": {"HSE06": 0.99, "r2SCAN": 0.7}, "below_conduction_band_in_HSE06_eV": 0.16}, {"transition": "(0/-1)", "above_valence_band_eV": {"HSE06": 0.8, "r2SCAN": 0.59}, "below_conduction_band_in_HSE06_eV": 0.34}], "parts_alone": {"B_Si": {"stable_charges_in_HSE06": [-1], "charge_transition_levels": []}, "Si_i": {"stable_charges_in_HSE06": [2, 0, -1], "charge_transition_levels": [{"transition": "(+2/0)", "above_valence_band_eV": {"HSE06": 0.66, "r2SCAN": 0.44, "r2SCAN_in_the_large_cell": 0.44}, "below_conduction_band_in_HSE06_eV": 0.49}, {"transition": "(0/-1)", "above_valence_band_eV": {"HSE06": 1.1, "r2SCAN": 0.83, "r2SCAN_in_the_large_cell": 0.8}, "below_conduction_band_in_HSE06_eV": 0.04}], "levels_of_metastable_charges_between": [{"transition": "(+2/+1)", "above_valence_band_eV": {"HSE06": 0.69, "r2SCAN": 0.42, "r2SCAN_in_the_large_cell": 0.42}, "below_conduction_band_in_HSE06_eV": 0.45}, {"transition": "(+1/0)", "above_valence_band_eV": {"HSE06": 0.62, "r2SCAN": 0.46, "r2SCAN_in_the_large_cell": 0.45}, "below_conduction_band_in_HSE06_eV": 0.53}]}}, "states": [{"method": "HSE06, with r²SCAN's change to the finer mesh in its energy", "charge": 1, "stable_for_fermi_levels_eV": [0.0, 0.89], "net_spin_μB": 0, "structure": "One Si lies between the sites, with 1 B at 2.01 Å and 9 Si at 2.51 to 2.99 Å. One B lies on a 4-fold site of Si, with 5 Si at 2.01 to 2.25 Å. Those two atoms are 2.01 Å apart.", "energy_eV": {"HSE06": -153.004}, "of_which_Kumagai_Oba_correction_eV": 0.127, "nearest_atoms": ["Si 0.58 -0.58 -0.58", "B -0.58 0.58 0.58", "Si -1.79 1.79 1.79", "Si 0.69 1.92 -0.69", "Si 0.70 -0.70 1.92", "Si -1.92 -0.70 -0.70", "Si 2.17 0.59 -2.17", "Si -0.59 -2.17 -2.17", "Si 2.17 -2.17 0.59", "Si 0.81 -3.55 -0.81", "Si 0.81 -0.81 -3.56", "Si 3.56 -0.81 -0.81"], "next_state_found": {"method": "HSE06", "higher_by_eV": {"HSE06": 0.37}, "net_spin_μB": 0, "structure": "One B lies between the sites, with 3 Si at 1.87 to 1.97 Å."}}, {"method": "HSE06, with r²SCAN's change to the finer mesh in its energy", "charge": 0, "stable_for_fermi_levels_eV": null, "net_spin_μB": 1, "structure": "One Si lies between the sites, with 1 B at 1.98 Å and 6 Si at 2.35 to 2.75 Å. One B lies 0.59 Å from a 4-fold site of Si, with 4 Si at 1.98 to 2.14 Å. Those two atoms are 1.98 Å apart. Its largest moments, in μB, are 0.36 on B and 0.14 on Si.", "energy_eV": {"HSE06": -152.016}, "of_which_Kumagai_Oba_correction_eV": 0}, {"method": "HSE06, with r²SCAN's change to the finer mesh in its energy", "charge": -1, "stable_for_fermi_levels_eV": [0.89, 1.14], "net_spin_μB": 0, "structure": "One Si lies between the sites, with 1 B at 1.93 Å and 6 Si at 2.30 to 2.88 Å. One B lies 0.67 Å from a 4-fold site of Si, with 4 Si at 1.93 to 2.10 Å. Those two atoms are 1.93 Å apart.", "energy_eV": {"HSE06": -151.215}, "of_which_Kumagai_Oba_correction_eV": 0.075, "nearest_atoms": ["Si 0.05 -0.66 -0.70", "B -0.05 0.66 0.70", "Si -1.59 1.59 1.58", "Si 0.97 -0.81 1.71", "Si 0.93 1.71 -0.83", "Si -2.03 -1.34 -1.43", "Si -0.49 -2.61 -2.63", "Si 2.17 0.26 -2.33", "Si 2.18 -2.32 0.28", "Si 0.91 -1.11 -3.80", "Si 0.92 -3.77 -1.11"], "next_state_found": {"method": "HSE06, with r²SCAN's change to the finer mesh in its energy", "higher_by_eV": {"HSE06": 0.21}, "net_spin_μB": 0, "structure": "One Si lies between the sites, with 1 B at 1.96 Å and 4 Si at 2.23 to 2.85 Å. One B lies 0.50 Å from a 4-fold site of Si, with 4 Si at 1.96 to 2.07 Å. Those two atoms are 1.96 Å apart."}}, {"method": "HSE06, with r²SCAN's change to the finer mesh in its energy", "charge": -2, "stable_for_fermi_levels_eV": null, "net_spin_μB": 1, "structure": "One B lies 0.69 Å from a 4-fold site of Si, with 4 Si at 1.95 to 2.05 Å. One Si lies between the sites, with 1 B at 1.95 Å and 6 Si at 2.26 to 2.91 Å. Those two atoms are 1.95 Å apart. Its largest moments, in μB, are 0.22 on Si.", "energy_eV": {"HSE06": -149.798}, "of_which_Kumagai_Oba_correction_eV": 0.332}, {"method": "HSE06, with r²SCAN's change to the finer mesh in its energy", "charge": -3, "stable_for_fermi_levels_eV": null, "net_spin_μB": 0, "structure": "One B lies 0.68 Å from a 4-fold site of Si, with 4 Si at 1.96 to 2.05 Å. One Si lies between the sites, with 1 B at 1.96 Å and 5 Si at 2.26 to 2.87 Å. Those two atoms are 1.96 Å apart.", "energy_eV": {"HSE06": -148.129}, "of_which_Kumagai_Oba_correction_eV": 0.731}], "search": {"charges_tried": [-3, -2, -1, 0, 1, 2, 3], "r2SCAN_relaxations_in_the_small_cell": 423, "r2SCAN_relaxations_in_the_main_cell": 41, "HSE06_relaxations": 22}, "host_crystal": {"lattice": "relaxed in r²SCAN", "primitive_cell_Å": ["0.0000 2.7221 -2.7221", "-2.7221 -2.7221 0.0000", "0.0000 2.7221 2.7221"], "atoms_Å": ["Si -2.0415 0.6805 -2.0416", "Si -0.6805 2.0416 2.0416"], "static_permittivity_in_r2SCAN_xx_yy_zz": [11.7, 11.7, 11.7], "supercells": {"small": {"atoms": 64, "nearest_image_Å": 10.9}, "main": {"atoms": 216, "nearest_image_Å": 16.3, "matrix": [[-3, -6, -3], [-3, 0, 3], [-3, 0, -3]], "k_point": [0.23, -0.23, -0.25]}, "large": {"atoms": 512, "nearest_image_Å": 21.8}}}, "run_times": ["search of many r²SCAN relaxations, four at a time, in the small cell, 12 runs (64 to 65 atoms): 269 to 1,497 s each on 16 vCPUs (AMD EPYC).", "r²SCAN relaxation, in the main cell, 42 runs: 70 to 505 s each on 8 vCPUs (AMD EPYC).", "HSE06 band edges, in the primitive cell (2 atoms): 7 s on 32 vCPUs (AMD EPYC).", "r²SCAN band edges, in the primitive cell, 2 runs (2 atoms): 6 to 14 s each on 32 vCPUs (AMD EPYC).", "HSE06 relaxation, in the main cell, 23 runs: 7 to 18 s each on one H100.", "r²SCAN single point, in the main cell on 2×2×2 k-points, 28 runs: 87 to 294 s each on 16 vCPUs (AMD EPYC).", "r²SCAN single point, in the main cell, 12 runs: 49 to 137 s each on 8 vCPUs (AMD EPYC).", "r²SCAN relaxation, in the large cell: 113 s on 32 vCPUs (AMD EPYC).", "r²SCAN relaxation, in the large cell, 2 runs: 8 to 10 s each on one H100."]}